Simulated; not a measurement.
{"formula": "SrPuGe", "space_group": "P4/nmm", "property": "relaxed structure and formation energy", "method": {"name": "r²SCAN", "program": "dft", "known_error": "On compounds of Pa to Cm in our tests, with or without rVV10, it missed over 50 measured formation enthalpies by 0.07 to 0.08 eV per atom and 147 volumes by 2.2% on average."}, "notes": ["A learned potential took the relaxation's first steps, and DFT finished it. No distortion of lower symmetry was looked for, except any that an order of spins or orbitals brings, so the crystal may be unstable against one.", "The values with spin–orbit coupling rest on a further run, with no atom moved and the spins started along c. All the others leave it out. With Pa to Cm we haven't tested the coupling's effect on the formation energy against measurement, and it can differ much between functionals and between programs.", "The hull is built from a list of measured and predicted phases of these elements, in the same method. Most of those were relaxed by a learned potential and then loosely by DFT, which in a few left the potential's cell as it was.", "In our tests the cohesive energies of Th to Cm missed by up to 1 eV per atom.", "The density takes Pu's mass number as 244.", "The states at the Fermi level are averaged over about 0.1 eV.", "Our list of phases has no other structure of this formula, so none was compared.", "A partly filled 5f shell has several states in r²SCAN, and a calculation can end in one that is up to 0.1 eV per atom above the lowest, with another gap and another ranking of the magnetic orders. In our tests, r²SCAN's volumes for metals with moments on plutonium ran from 6% too small to 10% too large.", "The moments on plutonium are the spins alone, without the orbital moment, which opposes the spin and is usually as large or larger. The real moments on plutonium, and their order, may be quite different, and in many such metals they vanish. With five 5f electrons plutonium's real moment is about 1 μB at most, and with six it is zero, so a larger spin here doesn't mean a larger real moment.", "Plutonium has no stable isotope, so this crystal is radioactive.", "DFT can miss strong correlation in the 5f bands of plutonium, so the real states at the Fermi level may be quite different.", "r²SCAN can give a metal moments that are too large, or that the real one lacks, and can choose the wrong order."], "values": {"formation_energy_eV_per_atom": -0.619, "energy_above_hull_meV_per_atom": 28, "cohesive_energy_eV_per_atom": 3.59, "band_gap_eV": 0.0, "states_at_fermi_level_per_eV_per_atom": 1.01, "unenhanced_sommerfeld_coefficient_mJ_per_K2_per_mol_of_atoms": 2.39, "density_g_per_cm3": 7.62, "volume_Å3_per_atom": 29.38, "magnetic_order": "ferromagnetic", "kind_of_order_is_decided_in_this_method": true, "net_moment_μB_per_formula_unit": 6.0, "formation_energy_with_spin_orbit_eV_per_atom": -0.601, "band_gap_with_spin_orbit_eV": 0.0, "states_at_fermi_level_with_spin_orbit_per_eV_per_atom": 1.06, "dimensions_of_bonding": 3, "is_polar": false, "nearest_neighbours_Å": {"Pu–Ge": 3.07, "Sr–Ge": 3.29}, "neighbours": {"Sr": "5 Ge (1 at 3.29 and 4 at 3.40 Å), 4 Pu at 3.76 Å and 4 Sr at 4.02 Å", "Pu": "4 Ge at 3.07 Å, 4 Pu at 3.26 Å and 4 Sr at 3.76 Å", "Ge": "4 Pu at 3.07 Å and 5 Sr (1 at 3.29 and 4 at 3.40 Å)"}, "lowest_mixture_of_other_formulas": [{"formula": "Sr2Ge", "space_group": "Pnma", "share_of_atoms": 0.5, "formation_energy_eV_per_atom": -0.649, "structure_is_from": "the Materials Project"}, {"formula": "Pu5Ge3", "space_group": "I4/mcm", "share_of_atoms": 0.333, "formation_energy_eV_per_atom": -0.688, "structure_is_by_analogy": true}, {"formula": "Pu3Ge", "space_group": "Pm-3m", "share_of_atoms": 0.167, "formation_energy_eV_per_atom": -0.556, "structure_is_from": "the Materials Project"}], "energy_above_that_mixture_meV_per_atom": 28}, "structure": {"origin_choice": 2, "cell": {"a": 4.614, "c": 8.283}, "sites": [["Sr", "2c", 0.25, 0.25, 0.3582], ["Pu", "2a", 0.75, 0.25, 0], ["Ge", "2c", 0.25, 0.25, 0.7555]], "relaxed_in": "r²SCAN", "before_relaxation": {"source": "a calculated one from the Alexandria database", "space_group": "P4/nmm", "origin_choice": 2, "cell": {"a": 4.545, "c": 8.445}, "sites": [["Sr", "2c", 0.25, 0.25, 0.3573], ["Pu", "2a", 0.75, 0.25, 0], ["Ge", "2c", 0.25, 0.25, 0.755]]}}, "notes_on_the_results": {"notes": ["The formation energy is relative to fcc Sr (ferromagnetic in r²SCAN, unlike the real metal; the moments lower that metal by about 8 meV per Sr atom), distorted δ-Pu (not its usual form, antiferromagnetic in r²SCAN, unlike the real metal) and diamond Ge."]}, "run_times": {"relaxation_and_ground_state": ["The learned potential PET-OMat, first guess at the structure, which DFT may not use (6 atoms): 7 s on 4 vCPUs (AMD EPYC).", "r²SCAN single point, 9 runs (spin-polarised): from 8 s (6 atoms, 75 k-points) to 60 s (12 atoms, 96 k-points, light settings) on 4 vCPUs (AMD EPYC), summing to 3.8 min.", "r²SCAN single point, 6 runs (spin-polarised): from 19 s (12 atoms, 96 k-points, light settings) to 2.4 min (12 atoms, 128 k-points, light settings) on 16 vCPUs, summing to 5.5 min.", "r²SCAN relaxation, 4 runs (spin-polarised): from 33 s (6 atoms, 216 k-points, 6 steps) to 2.4 min (12 atoms, 120 k-points, 3 steps) on 16 vCPUs (Intel Xeon), summing to 6.5 min.", "r²SCAN single point with band energies (6 atoms, 512 k-points, bands at 126 k-points, spin-polarised): 28 s on 16 vCPUs (Intel Xeon).", "r²SCAN single point with band energies, 2 runs (6 atoms, 512 k-points, bands at 9 k-points, spin-polarised): 29 s each on 4 vCPUs (AMD EPYC).", "r²SCAN single point with density of states (6 atoms, 128 k-points, 1,024-point k-mesh for the density of states, spin-polarised): 21 s on 4 vCPUs (AMD EPYC).", "r²SCAN+SOC single point with density of states (6 atoms, 128 k-points, 1,024-point k-mesh for the density of states): 2.1 min on 16 vCPUs (Intel Xeon).", "Together these used 4.2 vCPU-hours."]}}